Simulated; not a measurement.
{"series": "added S (1/16 for each (1×1) cell), on bare fcc (100) faces of the class: metal", "what_changes": "the material, and with it the slab's cell and thickness", "about": "These values are gathered from the members' own records, and the series may have further members that aren't given here. A pair of members is compared in the methods that have both. The methods disagree on it if two put it in opposite orders, each by more than any stated margin, and it's otherwise too close to tell if one is within that margin. Signs are counted likewise. A percentage is null where the mean size is within the margin. Agreement between methods doesn't show that they're right.", "quantities": [{"quantity": "the mean energy of 1/2 S₂(g) → S(surface), in eV", "methods_and_checks": [{"for": ["bare Ag(100), at 0.8 per nm²", "bare Al(100), at 0.8 per nm²", "bare Au(100), at 0.7 per nm²", "bare Cu(100), at 1.0 per nm²", "bare Ir(100), at 0.9 per nm²", "bare Rh(100), at 0.9 per nm²"], "about": "r²SCAN+rVV10, on the lowest structures that a search on learned potentials and DFT's relaxations found. A mean or a change counts from the starting surface. RPBE and rev-vdW-DF2 are single points on the r²SCAN+rVV10 structures and lattice, and of those only rev-vdW-DF2 has dispersion. The cell keeps the untreated lattice, so a modified layer can be strained. Energies have no zero-point, thermal or spin–orbit terms, and none is a barrier. Against measurements, r²SCAN+rVV10 overbound atoms on metals by a mean 12% of their bonds (28% for halogens), where RPBE erred by 5%, and its shifts of levels were off by 38%. Both missed our marks."}, {"for": ["bare Ni(100), at 1.0 per nm²"], "about": "r²SCAN+rVV10, on the lowest structures that a search on learned potentials and DFT's relaxations found. A mean or a change counts from the starting surface. The cell keeps the untreated lattice, so a modified layer can be strained. Energies have no zero-point, thermal or spin–orbit terms, and none is a barrier. Against measurements, r²SCAN+rVV10 overbound atoms on metals by a mean 12% of their bonds (28% for halogens), where RPBE erred by 5%, and its shifts of levels were off by 38%. Both missed our marks."}], "members": [{"member": "bare Ag(100), at 0.8 per nm²", "note": "The added atoms lie on the surface, and break none of its back bonds.", "r²SCAN+rVV10": -1.89, "RPBE": -1.08, "rev-vdW-DF2": -1.6}, {"member": "bare Al(100), at 0.8 per nm²", "note": "The added atoms lie on the surface, and break none of its back bonds.", "r²SCAN+rVV10": -2.42, "RPBE": -2.06, "rev-vdW-DF2": -2.47}, {"member": "bare Au(100), at 0.7 per nm²", "note": "The added atoms lie on the surface, and break none of its back bonds.", "r²SCAN+rVV10": -1.49, "RPBE": -0.76, "rev-vdW-DF2": -1.31}, {"member": "bare Cu(100), at 1.0 per nm²", "note": "The added atoms lie on the surface, and break none of its back bonds.", "r²SCAN+rVV10": -2.86, "RPBE": -1.97, "rev-vdW-DF2": -2.47}, {"member": "bare Ir(100), at 0.9 per nm²", "note": "The added atoms lie on the surface, and break none of its back bonds.", "r²SCAN+rVV10": -3.82, "RPBE": -3.01, "rev-vdW-DF2": -3.54}, {"member": "bare Ni(100), at 1.0 per nm²", "note": "The added atoms lie on the surface, and break none of its back bonds. Its own record lists a doubt.", "r²SCAN+rVV10": -3.76, "RPBE": -3.05, "rev-vdW-DF2": -3.56}, {"member": "bare Rh(100), at 0.9 per nm²", "note": "The added atoms lie on the surface, and break none of its back bonds. Its own record lists a doubt.", "r²SCAN+rVV10": -3.97, "RPBE": -3.1, "rev-vdW-DF2": -3.68}], "agreement": {"margin": 0.03, "all methods": {"on_each_member's_sign": {"agree": 7, "disagree": 0}, "on_each_pair's_order": {"agree": 19, "disagree": 2}}, "RPBE against r²SCAN+rVV10": {"on_each_member's_sign": {"agree": 7, "disagree": 0}, "on_each_pair's_order": {"agree": 19, "disagree": 2}, "mean_difference": 0.74, "mean_absolute_difference_as_percent_of_the_mean_size": 25.6, "mean_absolute_difference_in_changes_between_members_as_percent_of_their_mean_size": 15.7}, "rev-vdW-DF2 against r²SCAN+rVV10": {"on_each_member's_sign": {"agree": 7, "disagree": 0}, "on_each_pair's_order": {"agree": 19, "disagree": 0, "too_close_to_tell": 2}, "mean_difference": 0.226, "mean_absolute_difference_as_percent_of_the_mean_size": 8.3, "mean_absolute_difference_in_changes_between_members_as_percent_of_their_mean_size": 12.9}}}, {"quantity": "the change of the work function, in eV", "methods_and_checks": [{"for": ["bare Ag(100), at 0.8 per nm²", "bare Al(100), at 0.8 per nm²", "bare Au(100), at 0.7 per nm²", "bare Cu(100), at 1.0 per nm²", "bare Ir(100), at 0.9 per nm²", "bare Rh(100), at 0.9 per nm²"], "about": "r²SCAN+rVV10, on the lowest structures that a search on learned potentials and DFT's relaxations found. A mean or a change counts from the starting surface. RPBE and rev-vdW-DF2 are single points on the r²SCAN+rVV10 structures and lattice, and of those only rev-vdW-DF2 has dispersion. The cell keeps the untreated lattice, so a modified layer can be strained. Energies have no zero-point, thermal or spin–orbit terms, and none is a barrier. Against measurements, r²SCAN+rVV10 overbound atoms on metals by a mean 12% of their bonds (28% for halogens), where RPBE erred by 5%, and its shifts of levels were off by 38%. Both missed our marks."}, {"for": ["bare Ni(100), at 1.0 per nm²"], "about": "r²SCAN+rVV10, on the lowest structures that a search on learned potentials and DFT's relaxations found. A mean or a change counts from the starting surface. The cell keeps the untreated lattice, so a modified layer can be strained. Energies have no zero-point, thermal or spin–orbit terms, and none is a barrier. Against measurements, r²SCAN+rVV10 overbound atoms on metals by a mean 12% of their bonds (28% for halogens), where RPBE erred by 5%, and its shifts of levels were off by 38%. Both missed our marks."}], "members": [{"member": "bare Ag(100), at 0.8 per nm²", "r²SCAN+rVV10": 0.28, "RPBE": 0.27, "rev-vdW-DF2": 0.24}, {"member": "bare Al(100), at 0.8 per nm²", "r²SCAN+rVV10": 0.04, "RPBE": 0.05, "rev-vdW-DF2": 0.06}, {"member": "bare Au(100), at 0.7 per nm²", "r²SCAN+rVV10": 0.08, "RPBE": 0.08, "rev-vdW-DF2": 0.05}, {"member": "bare Cu(100), at 1.0 per nm²", "r²SCAN+rVV10": 0.19, "RPBE": 0.19, "rev-vdW-DF2": 0.17}, {"member": "bare Ir(100), at 0.9 per nm²", "r²SCAN+rVV10": -0.09, "RPBE": -0.08, "rev-vdW-DF2": -0.1}, {"member": "bare Ni(100), at 1.0 per nm²", "note": "Its own record lists a doubt.", "r²SCAN+rVV10": 0.07, "RPBE": 0.08, "rev-vdW-DF2": 0.06}, {"member": "bare Rh(100), at 0.9 per nm²", "note": "Its own record lists a doubt.", "r²SCAN+rVV10": 0.04, "RPBE": 0.04, "rev-vdW-DF2": 0.01}], "agreement": {"margin": 0.03, "RPBE against r²SCAN+rVV10": {"on_each_member's_sign": {"agree": 7, "disagree": 0}, "on_each_pair's_order": {"agree": 16, "disagree": 0, "too_close_to_tell": 5}, "mean_difference": 0.00286, "mean_absolute_difference_as_percent_of_the_mean_size": 5.1, "mean_absolute_difference_in_changes_between_members_as_percent_of_their_mean_size": 6.2}, "rev-vdW-DF2 against r²SCAN+rVV10": {"on_each_member's_sign": {"agree": 6, "disagree": 0, "too_close_to_tell": 1}, "on_each_pair's_order": {"agree": 16, "disagree": 0, "too_close_to_tell": 5}, "mean_difference": -0.0171, "mean_absolute_difference_as_percent_of_the_mean_size": 20.3, "mean_absolute_difference_in_changes_between_members_as_percent_of_their_mean_size": 16.6}}}]}